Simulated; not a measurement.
{"series": "Cr through openings in monolayer 1H-WS₂", "what_changes": "the opening", "about": "These values are gathered from the members' own records, and the series may have further members that aren't given here. A pair of members is compared in the methods that have both. The methods disagree on it if two put it in opposite orders, each by more than any stated margin, and it's otherwise too close to tell if one is within that margin. Signs are counted likewise. A percentage is null where the mean size is within the margin. Agreement between methods doesn't show that they're right.", "quantities": [{"quantity": "the barrier for one neutral atom to pass through, from where it lands on the upper face (0 where it falls into the opening; a low one can hide a deep trap, as it leaves out the energy to get away), in eV", "methods_and_checks": ["Plane-wave PAW DFT in our DFT code, on a neutral, free-standing sheet. r²SCAN+rVV10 (in TaS₂ and NbS₂, rev-vdW-DF2) relaxed the minima and paths, which the learned potential PET-MAD-S 1.6 proposed, and the other functionals are single points at its structures. The barriers are unchecked, as we found no measured one for a metal's passage through a known opening. Against related measurements, mostly on supported sheets or bulk crystals, r²SCAN+rVV10 missed two of our marks. Taking a top under the free atom's energy plus 0.3 eV as passable, it gave 4 of 5 reported outcomes (3 of them inferred with DFT's help), but not the only one that was blocked, Au at bilayer silica. For K on graphene it gave a binding 46% (0.46 eV) stronger, and a height just over 7% lower, than those on graphite, against marks of 25% and 7%. It met our marks on 6 bond lengths in graphene's holes (1.2% off on average; 4 are EXAFS fits of N-doped carbon powders) and on adatoms' sites and magnetism (5 of 6 right, but not Co's site). The search can miss a lower path or minimum. A second one, with other random starts and twice the effort, moved 5 of 58 random cases' barriers by over 0.1 eV: one down by 0.4 eV (53%), and four up by 8 to 14%. Another learned potential led DFT to a barrier over 0.1 eV lower in 2 of 27 (by 4 to 5%), and to such a deeper minimum in 1 of 28 (by 7% of its binding). Cells about twice as large moved 10 barriers by 0.05 eV on average (1.5% of their mean, but 45% of the smallest), and their binding energies by up to 7%, though the cases that depend most on the k-mesh weren't among them. In 4 cases VASP, on the same structures, differed by up to 0.02 eV in the barrier (at most 8%) and up to 0.13 eV in the binding energy (29% of that one)."]}, {"quantity": "the atom's binding energy in the deepest minimum that was found at the opening with the sheet's atoms in their places, from the free atom (positive where it binds), in eV", "methods_and_checks": ["Plane-wave PAW DFT in our DFT code, on a neutral, free-standing sheet. r²SCAN+rVV10 (in TaS₂ and NbS₂, rev-vdW-DF2) relaxed the minima and paths, which the learned potential PET-MAD-S 1.6 proposed, and the other functionals are single points at its structures. The barriers are unchecked, as we found no measured one for a metal's passage through a known opening. Against related measurements, mostly on supported sheets or bulk crystals, r²SCAN+rVV10 missed two of our marks. Taking a top under the free atom's energy plus 0.3 eV as passable, it gave 4 of 5 reported outcomes (3 of them inferred with DFT's help), but not the only one that was blocked, Au at bilayer silica. For K on graphene it gave a binding 46% (0.46 eV) stronger, and a height just over 7% lower, than those on graphite, against marks of 25% and 7%. It met our marks on 6 bond lengths in graphene's holes (1.2% off on average; 4 are EXAFS fits of N-doped carbon powders) and on adatoms' sites and magnetism (5 of 6 right, but not Co's site). The search can miss a lower path or minimum. A second one, with other random starts and twice the effort, moved 5 of 58 random cases' barriers by over 0.1 eV: one down by 0.4 eV (53%), and four up by 8 to 14%. Another learned potential led DFT to a barrier over 0.1 eV lower in 2 of 27 (by 4 to 5%), and to such a deeper minimum in 1 of 28 (by 7% of its binding). Cells about twice as large moved 10 barriers by 0.05 eV on average (1.5% of their mean, but 45% of the smallest), and their binding energies by up to 7%, though the cases that depend most on the k-mesh weren't among them. In 4 cases VASP, on the same structures, differed by up to 0.02 eV in the barrier (at most 8%) and up to 0.13 eV in the binding energy (29% of that one)."], "members": [{"member": "O in place of one S of the upper face", "note": "The path crosses the sheet about 3.6 Å from the defect's middle, and so beside the opening.", "r²SCAN+rVV10": 1.11, "HSE06+rVV10": 0.89, "rev-vdW-DF2": 1.13, "RPBE": 0.52}, {"member": "no defect", "r²SCAN+rVV10": 1.04, "HSE06+rVV10": 0.83, "rev-vdW-DF2": 1.08, "RPBE": 0.54}, {"member": "one S vacancy in the upper face", "r²SCAN+rVV10": 2.68, "HSE06+rVV10": 2.7, "rev-vdW-DF2": 2.7, "RPBE": 2.08}, {"member": "one W vacancy", "r²SCAN+rVV10": 9.72, "HSE06+rVV10": 9.27, "rev-vdW-DF2": 10.37, "RPBE": 9.39}, {"member": "two S vacancies, one in each face and as close as they can be", "r²SCAN+rVV10": 2.41, "HSE06+rVV10": 2.46, "rev-vdW-DF2": 2.43, "RPBE": 1.84}, {"member": "two neighbouring S vacancies in the upper face", "r²SCAN+rVV10": 2.75, "HSE06+rVV10": 2.71, "rev-vdW-DF2": 2.81, "RPBE": 2.21}, {"member": "a vacancy of one W and three of its S neighbours (cut from the upper face)", "r²SCAN+rVV10": 4.61, "HSE06+rVV10": 4.12, "rev-vdW-DF2": 5.09, "RPBE": 4.46}, {"member": "two neighbouring empty S columns", "r²SCAN+rVV10": 2.89, "HSE06+rVV10": 2.94, "rev-vdW-DF2": 2.88, "RPBE": 2.28}, {"member": "a vacancy of one W and all its six S neighbours", "r²SCAN+rVV10": 5.55, "HSE06+rVV10": 5.26, "rev-vdW-DF2": 5.57, "RPBE": 5.15}], "agreement": {"margin": 0.1, "all methods": {"on_each_member's_sign": {"agree": 9, "disagree": 0}, "on_each_pair's_order": {"agree": 33, "disagree": 0, "too_close_to_tell": 3}}, "HSE06+rVV10 against r²SCAN+rVV10": {"on_each_member's_sign": {"agree": 9, "disagree": 0}, "on_each_pair's_order": {"agree": 34, "disagree": 0, "too_close_to_tell": 2}, "mean_difference": -0.176, "mean_absolute_difference_as_percent_of_the_mean_size": 5.6, "mean_absolute_difference_in_changes_between_members_as_percent_of_their_mean_size": 8.5}, "rev-vdW-DF2 against r²SCAN+rVV10": {"on_each_member's_sign": {"agree": 9, "disagree": 0}, "on_each_pair's_order": {"agree": 33, "disagree": 0, "too_close_to_tell": 3}, "mean_difference": 0.144, "mean_absolute_difference_as_percent_of_the_mean_size": 4.0, "mean_absolute_difference_in_changes_between_members_as_percent_of_their_mean_size": 7.8}, "RPBE against r²SCAN+rVV10": {"on_each_member's_sign": {"agree": 9, "disagree": 0}, "on_each_pair's_order": {"agree": 33, "disagree": 0, "too_close_to_tell": 3}, "mean_difference": -0.477, "mean_absolute_difference_as_percent_of_the_mean_size": 13.1, "mean_absolute_difference_in_changes_between_members_as_percent_of_their_mean_size": 5.9}}}]}